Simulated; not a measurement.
{"formula": "Rb2LaPaS4", "space_group": "P2/m", "property": "relaxed structure and formation energy", "method": {"name": "r²SCAN+rVV10", "program": "dft", "known_error": "On compounds of Pa to Cm in our tests, with or without rVV10, it missed over 50 measured formation enthalpies by 0.07 to 0.08 eV per atom and 147 volumes by 2.2% on average. Its competing phases and elements may have used any of our builds. Put on one zero, their energies agreed within 0.13 meV per atom in nine of ten, but about one magnetic run in fifty ended in another state."}, "notes": ["A learned potential took the relaxation's first steps, and DFT finished it. No distortion of lower symmetry was looked for, except any that an order of spins or orbitals brings, so the crystal may be unstable against one.", "The values with spin–orbit coupling rest on a further run, with no atom moved and the spins started along c. All the others leave it out. With Pa to Cm we haven't tested the coupling's effect on the formation energy against measurement, and it can differ much between functionals and between programs.", "The hull is built from a list of measured and predicted phases of these elements, in the same method. Most of those were relaxed by a learned potential and then loosely by DFT, which in a few left the potential's cell as it was.", "In our tests the cohesive energies of Th to Cm missed by up to 1 eV per atom.", "The states at the Fermi level are averaged over about 0.1 eV.", "A label such as Rb1 counts that element's sites, in the structure's order.", "The formation energy is relative to bcc Rb, double hcp La, tetragonal Pa and orthorhombic S₈.", "Our list of phases has no other structure of this formula, so none was compared.", "Few compounds of Pa have been made, so a missing competing phase is likelier than usual.", "A partly filled 5f shell has several states in r²SCAN, and a calculation can end in one that is up to 0.1 eV per atom above the lowest, with another gap and another ranking of the magnetic orders.", "The moments on protactinium are the spins alone, without the orbital moment, which opposes the spin and is usually as large or larger. The real moments on protactinium, and their order, may be quite different, or they may vanish.", "Protactinium has no stable isotope, so this crystal is radioactive.", "r²SCAN puts the filled 5f levels of protactinium too high and the empty ones too low, which can close a gap.", "r²SCAN+rVV10 can give a metal moments that are too large, or that the real one lacks, and can choose the wrong order."], "values": {"formation_energy_eV_per_atom": -1.933, "energy_above_hull_meV_per_atom": 44, "cohesive_energy_eV_per_atom": 5.07, "band_gap_eV": 0.0, "states_at_fermi_level_per_eV_per_atom": 0.41, "unenhanced_sommerfeld_coefficient_mJ_per_K2_per_mol_of_atoms": 0.96, "density_g_per_cm3": 4.79, "volume_Å3_per_atom": 29.0, "magnetic_order": "antiferromagnetic", "kind_of_order_is_decided_in_this_method": true, "net_moment_μB_per_formula_unit": 0.0, "formation_energy_with_spin_orbit_eV_per_atom": -1.929, "band_gap_with_spin_orbit_eV": 0.0, "states_at_fermi_level_with_spin_orbit_per_eV_per_atom": 0.5, "dimensions_of_bonding": 3, "is_polar": false, "nearest_neighbours_Å": {"Pa–S": 2.81, "La–S": 2.9, "Rb–S": 3.29}, "neighbours": {"Rb1": "6 S (4 at 3.36 and 2 at 3.38 Å) [RbS₆ octahedron, angles 77 to 103°]", "Rb2": "6 S at 3.29 Å [RbS₆ octahedron, angles 76 to 104°]", "La": "6 S (4 at 2.90 and 2 at 2.92 Å) [LaS₆ octahedron, angles 84 to 96°]", "Pa": "6 S (2 at 2.81 and 4 at 2.82 Å) [PaS₆ octahedron, angles 85 to 95°]", "S1": "1 Pa at 2.81 Å, 2 La at 2.90 Å and 3 Rb (2 at 3.29 and 1 at 3.38 Å)", "S2": "2 Pa at 2.82 Å, 1 La at 2.92 Å and 3 Rb (1 at 3.29 and 2 at 3.36 Å)"}, "lowest_mixture_of_other_formulas": [{"formula": "RbLaS2", "space_group": "R-3m", "share_of_atoms": 0.5, "formation_energy_eV_per_atom": -2.191, "structure_is_from": "the Materials Project"}, {"formula": "Rb2PaS3", "space_group": "C2/m", "share_of_atoms": 0.375, "formation_energy_eV_per_atom": -1.767, "structure_is_from": "Alexandria"}, {"formula": "PaS", "space_group": "Fm-3m", "share_of_atoms": 0.125, "formation_energy_eV_per_atom": -1.753, "structure_is_by_analogy": true}], "energy_above_that_mixture_meV_per_atom": 44}, "structure": {"cell": {"a": 7.276, "b": 4.167, "c": 8.022, "beta": 107.47}, "sites": [["Rb", "1a", 0, 0, 0], ["Rb", "1e", 0.5, 0.5, 0], ["La", "1f", 0, 0.5, 0.5], ["Pa", "1g", 0.5, 0, 0.5], ["S", "2m", 0.2453, 0, 0.7029], ["S", "2n", 0.2766, 0.5, 0.3008]], "relaxed_in": "r²SCAN+rVV10", "before_relaxation": {"source": "a calculated one from the Alexandria database", "space_group": "P2/m", "cell": {"a": 7.295, "b": 4.163, "c": 8.107, "beta": 107.13}, "sites": [["Rb", "1a", 0, 0, 0], ["Rb", "1e", 0.5, 0.5, 0], ["La", "1f", 0, 0.5, 0.5], ["Pa", "1g", 0.5, 0, 0.5], ["S", "2m", 0.2481, 0, 0.6995], ["S", "2n", 0.2801, 0.5, 0.3045]]}}, "notes_on_the_results": {"notes": ["Through its 6 S, La shares edges with 2 La and 4 Pa. Through its 6 S, Pa shares edges with 4 La and 2 Pa. That count leaves out Rb."]}, "run_times": {"relaxation_and_ground_state": ["The learned potential PET-MAD, first guess at the structure, which DFT may not use (8 atoms): 12 s on 4 vCPUs (AMD EPYC).", "r²SCAN+rVV10 single point, 2 runs (8 atoms): 17 s (48 k-points, spin-polarised) and 20 s (140 k-points, light settings) on 4 vCPUs (Intel Xeon).", "r²SCAN+rVV10 single point, 16 runs (spin-polarised): from 5 s (8 atoms, 140 k-points, light settings) to 38 s (8 atoms, 384 k-points) on 16 vCPUs, summing to 5.4 min.", "r²SCAN+rVV10 relaxation (8 atoms, 168 k-points, spin-polarised, 5 steps): 24 s on 16 vCPUs (Intel Xeon).", "r²SCAN+rVV10 single point with band energies (16 atoms, 192 k-points, bands at 166 k-points, spin-polarised): 69 s on 16 vCPUs (Intel Xeon).", "r²SCAN+rVV10 single point with density of states (16 atoms, 40 k-points, 320-point k-mesh for the density of states, spin-polarised): 40 s on 16 vCPUs (Intel Xeon).", "r²SCAN+rVV10+SOC single point with density of states (16 atoms, 40 k-points, 320-point k-mesh for the density of states): 2.9 min on 16 vCPUs (Intel Xeon).", "Together these used 2.9 vCPU-hours."]}}